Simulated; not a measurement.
{"formula": "Sr3Mg3Ag2", "space_group": "Pnma", "property": "electric field gradients and quadrupole couplings", "method": {"name": "r²SCAN", "program": "dft", "known_error": "In our tests on 74 crystals, 83 quadrupole couplings of various elements lay typically 10% from the measured ones, and within 25% four times in five, though small ones can be far off."}, "notes": ["The gradients are for atoms at rest. Vzz is the tensor's principal value of largest size. A coupling is the size of eQVzz/h, for the isotope's tabulated quadrupole moment Q (Stone, IAEA, INDC(NDS)-0833, 2021). A site's number counts its element's sites in the structure's order."], "caution": "Some of these results are doubtful; see the notes after them.", "structure": {"cell": {"a": 8.805, "b": 17.533, "c": 6.377}, "sites": [["Sr", "4c", 0.1736, 0.25, 0.1291], ["Sr", "8d", 0.0354, 0.1088, 0.6096], ["Mg", "4c", 0.3305, 0.25, 0.6126], ["Mg", "8d", 0.1715, 0.0339, 0.102], ["Ag", "8d", 0.1186, 0.6081, 0.8845]], "relaxed_in": "r²SCAN", "starting_structure": "a calculated one from the Alexandria database"}, "values": {"sites": {"Sr1": {"Vzz_1e21_V_per_m2": 4.25, "asymmetry": 0.39, "isotope": "87Sr", "quadrupole_coupling_size_MHz": 31.4, "highest_NQR_line_MHz": 5.16}, "Sr2": {"Vzz_1e21_V_per_m2": -2.68, "asymmetry": 0.83, "isotope": "87Sr", "quadrupole_coupling_size_MHz": 19.7, "highest_NQR_line_MHz": 3.1}, "Mg1": {"Vzz_1e21_V_per_m2": -1.13, "asymmetry": 0.6, "Vzz_axis": "along b", "isotope": "25Mg", "quadrupole_coupling_size_MHz": 5.45, "highest_NQR_line_MHz": 1.54}, "Mg2": {"Vzz_1e21_V_per_m2": 0.96, "asymmetry": 0.56, "Vzz_axis": "at 88° to its shortest bond (to Ag)", "isotope": "25Mg", "quadrupole_coupling_size_MHz": 4.61, "highest_NQR_line_MHz": 1.31}, "Ag": {"Vzz_1e21_V_per_m2": -4.2, "asymmetry": 0.92}}}, "ground_state": {"method": "r²SCAN", "program": "dft", "energy_above_hull_meV_per_atom": 42, "magnetic_order": "none"}, "notes_on_the_results": {"notes": ["At Sr1, Sr2 and Ag, a coarser mesh of k-points may change the gradient by up to a quarter, or by 0.04 × 10²¹ V/m² where it is small.", "Where the asymmetry is near 1, Vzz's sign and axis say little."]}, "run_times": {"this_property": ["r²SCAN single point with electric field gradients, 2 runs (32 atoms): 29 s (60 k-points) and 35 s (96 k-points) on 16 vCPUs."]}}